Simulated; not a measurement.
{"formula": "CaBiS2Cl", "space_group": "C2/m", "property": "refractive index and optical absorption", "method": {"name": "r²SCAN with spin–orbit coupling, by independent particles, with the shift that would give HSE06's gap without the coupling, and without excitons, local fields or phonons", "program": "dft", "known_error": "In our tests it missed 15 measured gaps of compounds of Tl, Pb or Bi by 0.4 eV on average, mostly too low, and eight refractive indices were 4% too high."}, "notes": ["Each transition is smeared by 0.1 eV, which limits how well an onset is placed.", "The remaining notes are on the crystal's structure and ground state.", "Without spin–orbit coupling, the gap in r²SCAN+rVV10 of a compound of Pb, Bi or Po can be far wider than the real one, as it is in PbTe and Bi₂Te₃.", "With spin–orbit coupling a gap in r²SCAN+rVV10 is usually too narrow, so it needn't be nearer the real one than the gap without."], "values": {"refractive_index_at_long_wavelengths": 2.48, "electronic_permittivity": 6.17, "refractive_index_at_589_nm": 2.73, "refractive_index_at_589_nm_by_polarisation": {"at 43° from c": 2.42, "at 41° from a": 2.78, "along b": 2.97}, "birefringence_at_long_wavelengths": 0.356, "birefringence_at_589_nm": 0.556, "abbe_number": null, "onset_of_direct_absorption_at_1_per_μm_eV": 2.62, "onset_above_band_gap_eV": 0.33, "onset_of_direct_absorption_at_10_per_μm_eV": 2.84, "direct_absorption_at_589_nm_per_μm": 0, "efficiency_of_an_ideal_solar_cell_0.5_μm_thick_by_direct_absorption_percent": 9.5}, "structure": {"cell": {"a": 13.199, "b": 3.992, "c": 9.893, "beta": 92.29}, "sites": [["Ca", "2a", 0, 0, 0], ["Ca", "2c", 0, 0, 0.5], ["Bi", "4i", 0.2748, 0, 0.3078], ["S", "4i", 0.0981, 0, 0.7522], ["S", "4i", 0.3566, 0, 0.552], ["Cl", "4i", 0.372, 0, 0.9123]], "relaxed_in": "r²SCAN+rVV10", "starting_structure": "a calculated one, made by putting other elements into a structure from the Materials Project or the Crystallography Open Database and relaxing it with the learned potential PET-OMat"}, "ground_state": {"method": "r²SCAN+rVV10", "program": "dft", "energy_above_hull_meV_per_atom": 21, "magnetic_order": "none"}, "notes_on_the_results": {"notes": ["Every transition is moved up by 0.44 eV, which without the coupling would make the least direct gap 3.07 eV, as in HSE06. The coupling narrows r²SCAN's least direct gap by 0.62 eV, to 2.01 eV, which the shift makes 2.45 eV. It narrows r²SCAN's band gap by 0.51 eV, and the same change turns the 2.81 eV in HSE06 into 2.30 eV.", "The polarisations' onsets lie close together: their spread, from where one reaches 1 per μm to where all do, is 0.03 eV.", "Up to 9 eV, the mean ε₂, smoothed by 0.1 eV, has a peak of 8.8 at 5.5 eV.", "The mean index rises by 0.3225 from 656 to 486 nm, for an Abbe number of 5.4, which doesn't count, since the crystal absorbs at or near those wavelengths.", "Sunlight (AM1.5G) offers 9.0 mA/cm² above the band gap of 2.30 eV, of which a film 500 nm thick on a mirror, with no reflection at its front, absorbs 5.2 by direct transitions. With only the radiative loss of a perfect absorber with that gap, a film's efficiency would be 9.5%.", "Without the coupling, by the same functional and shift, absorption would reach 1 per μm at 3.23 eV, which is 0.42 eV above its band gap of 2.81 eV; the spread between polarisations would be 0.19 eV; the index at 589 nm would be 2.59; the Abbe number would be 11.1; a film's efficiency would be 2.5%."]}, "run_times": {"this_property": ["r²SCAN single point, 2 runs (10 atoms): 15 s (160 k-points) and 17 s (40 k-points) on 4 vCPUs (Intel Xeon).", "r²SCAN single point with band energies (10 atoms, 40 k-points, bands at 98 k-points): 13 s on 16 vCPUs (Intel Xeon).", "r²SCAN single point with band energies (10 atoms, 40 k-points, bands at 35 k-points): 9 s on 4 vCPUs (Intel Xeon).", "HSE06 single point (10 atoms, 48 k-points): 8 s on 16 vCPUs (AMD EPYC).", "r²SCAN+SOC single point with band energies (10 atoms, 40 k-points, with a search for the band edges over many further k-points): 14 s on 16 vCPUs (Intel Xeon).", "r²SCAN+SOC single point with independent-particle optics (10 atoms, 60 k-points, 1,620-point k-mesh for the optics, 204 bands): 4.1 min on 16 vCPUs (AMD EPYC).", "r²SCAN single point with independent-particle optics (10 atoms, 60 k-points, 1,620-point k-mesh for the optics, 102 bands): 26 s on 16 vCPUs (AMD EPYC).", "r²SCAN single point with independent-particle optics (10 atoms, 80 k-points, 40-point k-mesh for the optics, 102 bands, k·p interpolation between the k-points): 47 s on 4 vCPUs (Intel Xeon).", "Together these used 88 vCPU-minutes."]}}